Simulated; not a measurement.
{"material": "amorphous SiO₂/largely crystalline HfO₂ with an oxide layer of 75% Ce and 25% Nb", "family": "dipole layers between amorphous silica and largely crystalline hafnia", "design": {"dopant": "Nb", "codopant": "Ce", "share": 75}, "added_cations_1e14_per_cm2": {"Ce": 5.44, "Nb": 1.81}, "method": "Learned potentials made this structure. NEP89 quenched the two films, and PET-MAD relaxed them, and then, with every mass set to 25 u, melted the middle of the stack at 5000 K, held it at 3200 K for 4.5 ps, cooled it to 1400 K in 9 ps and then to 100 K, and relaxed it. r²SCAN at 500 eV (PAW, Γ point, dipole correction) then relaxed it for up to 12 steps, towards 0.12 eV/Å. Atoms tagged 0 stayed where the potentials put them, and those tagged 2 moved as one body. The undoped stacks' and crystalline oxides' values were calculated beforehand in the DFT code, with the same PAW files. A threshold shift is the vacuum step of a blank, which is the same stack with a layer of HfO₂, less this stack's.", "check_against_measurements": "This method missed its check: for six elements, differences between mean shifts were 0.32 V off, where 0.25 was allowed and predicting no change gives 0.44. That supports a large change's direction, and not its size. The other quantities are unchecked. No measured shift was compared for Ce. No measured shift was compared for Nb.", "limits": "There is no silicon channel, gate metal or fixed charge, and the layer was put at the interface by hand. The potentials have no explicit long-range electrostatics. PET-MAD's energies favour large dipoles more than r²SCAN's do, so it probably exaggerates differences between layers. The slab's free faces can set its gap. The melt's height is fixed by an assumed volume for each oxide, which the added thickness mostly repeats.", "note": "This is one small glass. Its step scatters from glass to glass by 0.6 to 1.2 V, depending on the layer, so only the mean of many is a prediction. A state's shares are as the DFT code divides it among the atoms, and another division would give other shares.", "zero_of_the_shifts": "The blank only adds HfO₂ to HfO₂, which should shift nothing, yet its vacuum step lies 0.26 ± 0.05 V from that of the stack with no layer, for an unknown cause. So the zero of these shifts is unsure by about that much, and those from the blank were mostly more negative than the measured ones.", "threshold_shift_of_all_cells_V": {"mean": -0.548, "standard_error": 0.058, "cells": 121, "mean_from_the_stack_with_no_layer": -0.285}, "r2SCAN": {"vacuum_step_hafnia_less_silica_eV": -1.44, "slab_gap_eV": 1.705, "highest_filled_state_shares": {"O": 0.88, "Si": 0.0, "Hf": 0.03, "Ce": 0.09, "Nb": 0.0}, "lowest_empty_state_shares": {"O": 0.03, "Si": 0.0, "Hf": 0.0, "Ce": 0.97, "Nb": 0.0}, "threshold_shift_V": -0.152, "largest_force_left_eV_per_angstrom": 0.405, "dopants": {"Ce": {"effective_coordination_number": 4.98, "oxygen_bond_angstrom": 2.192, "share_of_its_oxygens_on_Si": 0.29, "share_of_its_oxygens_on_Hf": 0.62}, "Nb": {"effective_coordination_number": 4.05, "oxygen_bond_angstrom": 1.864, "share_of_its_oxygens_on_Si": 0.67, "share_of_its_oxygens_on_Hf": 0.11}}, "Si_O_Si_bridges": 41, "oxygens_on_one_Si": 14, "O_O_bonds": 0}, "structure_from_the_learned_potentials": {"cell_angstrom": [10.5, 10.5, 29.0], "elements": "O O O Si O Si O Si O O O Si Si O Si O Si O O Si O O O Si Si O O O Si Si O Si O Si O Si O Si O Si O O Si O Si O O O O Si O O O O O O O O O O Si O Si O Si O O O O O Si O O O O O Hf O Hf Hf Hf Hf O O O O Hf O O Hf O O Hf O O Hf O O Hf O O O Hf O O O O Hf O Hf Hf O O O Hf O Hf O Hf O Hf O O Hf O O O O O O O O O O Hf Hf O Hf O Hf O O Hf O O Ce Ce O O O Nb O O O O Ce O O O Ce Nb Ce O O O O Ce O O", "tags": "0001011001011100000101101101110001101010100110110100101011000011010100011111211122112121222222122211211121212212221112121112222121121121221221121111111111111111111111111", "positions_angstrom": [[5.747, 2.725, 7.364], [1.735, 3.892, 5.396], [0.318, 4.396, 7.542], [6.491, 2.815, 8.786], [6.294, 5.914, 7.224], [6.858, 8.186, 10.193], [2.303, 4.294, 9.339], [0.259, 4.372, 5.915], [9.318, 0.576, 5.134], [9.243, 5.248, 12.279], [5.131, 6.697, 5.129], [0.215, 9.076, 11.866], [0.831, 4.923, 8.985], [1.336, 4.731, 12.149], [8.843, 1.992, 5.794], [10.344, 5.91, 5.512], [7.461, 5.685, 8.326], [9.013, 8.357, 5.774], [1.593, 8.544, 7.498], [8.118, 0.561, 10.162], [6.5, 4.325, 5.174], [5.594, 8.882, 9.468], [10.098, 0.016, 12.301], [5.953, 2.95, 5.775], [1.465, 8.106, 9.108], [4.608, 8.546, 13.725], [3.918, 0.04, 8.361], [10.33, 4.291, 10.105], [10.347, 4.201, 11.736], [4.201, 8.931, 8.708], [9.634, 3.344, 5.304], [9.035, 6.769, 5.976], [1.346, 0.962, 8.166], [2.651, 5.08, 13.027], [7.856, 6.693, 13.959], [6.416, 5.857, 5.595], [0.551, 8.87, 10.247], [2.049, 9.017, 6.016], [5.312, 3.166, 9.848], [10.226, 0.905, 8.197], [7.329, 6.754, 9.543], [4.352, 7.884, 7.467], [3.193, 3.701, 6.124], [1.002, 6.541, 9.086], [9.311, 6.595, 13.211], [0.735, 9.336, 5.158], [2.98, 8.377, 9.633], [0.006, 6.395, 14.286], [9.304, 1.963, 7.363], [3.894, 0.67, 16.195], [8.743, 6.346, 7.549], [9.842, 10.011, 7.47], [7.79, 10.456, 17.865], [4.4, 3.028, 5.211], [7.951, 1.228, 11.624], [3.531, 5.275, 6.605], [6.465, 7.779, 11.696], [3.2, 10.189, 15.109], [7.236, 1.981, 5.459], [2.794, 10.474, 6.123], [9.833, 9.723, 5.87], [7.792, 6.409, 5.021], [9.19, 1.331, 12.69], [10.082, 2.715, 12.368], [3.943, 6.858, 6.231], [9.642, 0.907, 9.687], [7.516, 4.09, 8.644], [9.682, 7.888, 12.285], [2.828, 7.73, 5.418], [3.059, 2.506, 7.246], [2.815, 0.906, 7.476], [7.117, 1.391, 9.178], [0.682, 2.618, 18.256], [3.526, 0.088, 17.726], [2.358, 5.476, 20.043], [4.663, 5.979, 9.606], [0.488, 5.558, 23.549], [6.063, 8.0, 16.193], [2.188, 9.189, 18.655], [0.46, 1.287, 19.792], [2.239, 8.222, 22.444], [7.487, 5.558, 23.549], [2.189, 7.809, 15.753], [0.79, 0.929, 15.001], [7.488, 6.811, 21.965], [5.726, 7.903, 20.304], [9.237, 8.222, 22.447], [2.29, 0.156, 20.045], [7.486, 4.087, 22.161], [5.734, 2.971, 22.451], [0.486, 9.337, 22.162], [9.236, 4.41, 23.976], [7.489, 0.306, 23.555], [7.485, 1.56, 21.974], [0.483, 10.304, 18.243], [0.487, 0.305, 23.555], [5.742, 9.659, 23.977], [2.237, 4.408, 23.979], [5.742, 3.87, 18.629], [3.95, 2.722, 18.482], [7.49, 9.339, 22.158], [5.693, 0.204, 19.635], [2.262, 3.99, 18.684], [9.21, 0.114, 20.005], [5.732, 1.603, 23.928], [3.857, 7.997, 18.316], [2.236, 6.851, 23.917], [0.447, 6.507, 19.94], [5.737, 6.853, 23.919], [3.986, 5.558, 23.547], [7.419, 6.504, 19.903], [3.984, 4.085, 22.159], [9.235, 9.657, 23.979], [9.239, 1.601, 23.928], [7.525, 1.204, 19.837], [2.737, 4.091, 14.271], [4.04, 4.191, 15.952], [2.235, 1.598, 23.93], [9.307, 9.089, 18.437], [5.735, 4.412, 23.973], [3.979, 1.326, 19.88], [9.293, 2.675, 20.185], [9.316, 7.952, 20.234], [2.235, 2.968, 22.454], [0.487, 6.81, 21.964], [3.988, 6.811, 21.964], [2.24, 9.656, 23.974], [2.053, 4.4, 16.64], [9.24, 6.851, 23.921], [2.195, 2.682, 20.349], [0.659, 7.771, 18.342], [0.487, 1.558, 21.972], [5.739, 2.648, 20.346], [5.2, 5.5, 14.914], [9.235, 2.97, 22.453], [4.06, 6.651, 19.821], [3.984, 1.559, 21.972], [5.74, 8.222, 22.445], [9.157, 5.404, 20.03], [3.989, 0.305, 23.555], [3.992, 9.338, 22.161], [9.291, 5.226, 16.546], [9.228, 3.96, 18.395], [0.487, 4.085, 22.162], [7.522, 7.813, 18.372], [7.587, 6.585, 16.289], [0.556, 6.485, 16.35], [9.219, 2.702, 16.611], [9.316, 7.975, 16.578], [4.144, 5.144, 17.947], [4.003, 4.505, 10.146], [8.548, 1.449, 14.167], [5.523, 0.486, 16.217], [3.375, 2.164, 15.889], [7.387, 5.142, 18.235], [5.541, 6.73, 13.249], [3.968, 4.745, 12.046], [0.478, 5.131, 18.44], [1.591, 8.97, 12.749], [5.756, 9.201, 17.901], [2.806, 8.575, 14.161], [7.474, 1.729, 16.119], [2.234, 7.987, 20.341], [7.432, 2.586, 18.401], [5.831, 3.398, 16.532], [7.926, 9.443, 10.142], [0.895, 2.614, 15.597], [5.669, 5.374, 20.062], [2.967, 6.628, 13.352]]}, "structure_after_r2SCAN": {"cell_angstrom": [10.5, 10.5, 29.0], "elements": "O O O Si O Si O Si O O O Si Si O Si O Si O O Si O O O Si Si O O O Si Si O Si O Si O Si O Si O Si O O Si O Si O O O O Si O O O O O O O O O O Si O Si O Si O O O O O Si O O O O O Hf O Hf Hf Hf Hf O O O O Hf O O Hf O O Hf O O Hf O O Hf O O O Hf O O O O Hf O Hf Hf O O O Hf O Hf O Hf O Hf O O Hf O O O O O O O O O O Hf Hf O Hf O Hf O O Hf O O Ce Ce O O O Nb O O O O Ce O O O Ce Nb Ce O O O O Ce O O", "tags": "0001011001011100000101101101110001101010100110110100101011000011010100011111211122112121222222122211211121212212221112121112222121121121221221121111111111111111111111111", "positions_angstrom": [[5.747, 2.725, 7.364], [1.735, 3.892, 5.396], [0.318, 4.396, 7.542], [6.464, 2.839, 8.802], [6.294, 5.914, 7.224], [6.856, 8.171, 10.219], [2.416, 4.331, 9.29], [0.259, 4.372, 5.915], [9.318, 0.576, 5.134], [9.386, 5.042, 12.232], [5.131, 6.697, 5.129], [0.194, 8.918, 11.767], [0.912, 4.886, 8.96], [1.482, 4.528, 12.234], [8.843, 1.992, 5.794], [10.344, 5.91, 5.512], [7.461, 5.685, 8.326], [9.013, 8.357, 5.774], [1.593, 8.544, 7.498], [8.098, 0.541, 10.116], [6.5, 4.325, 5.174], [5.568, 8.85, 9.518], [10.128, -0.14, 12.213], [5.953, 2.95, 5.775], [1.485, 8.066, 9.074], [4.254, 8.162, 13.442], [3.918, 0.04, 8.361], [10.497, 4.17, 10.096], [10.521, 4.025, 11.711], [4.203, 8.927, 8.712], [9.634, 3.344, 5.304], [9.035, 6.769, 5.976], [1.346, 0.962, 8.166], [2.786, 4.894, 13.146], [7.975, 6.481, 13.817], [6.416, 5.857, 5.595], [0.548, 8.839, 10.167], [2.049, 9.017, 6.016], [5.319, 3.226, 9.901], [10.226, 0.905, 8.197], [7.327, 6.744, 9.557], [4.352, 7.884, 7.467], [3.193, 3.701, 6.124], [1.022, 6.504, 9.075], [9.41, 6.443, 13.059], [0.735, 9.336, 5.158], [2.987, 8.341, 9.624], [0.03, 6.358, 14.202], [9.304, 1.963, 7.363], [4.18, 0.25, 16.019], [8.743, 6.346, 7.549], [9.842, 10.011, 7.47], [8.042, 9.966, 17.694], [4.4, 3.028, 5.211], [7.979, 1.166, 11.604], [3.531, 5.275, 6.605], [6.551, 7.795, 11.751], [3.361, 9.977, 14.85], [7.236, 1.981, 5.459], [2.794, 10.474, 6.123], [9.833, 9.723, 5.87], [7.792, 6.409, 5.021], [9.283, 1.202, 12.58], [10.232, 2.524, 12.262], [3.943, 6.858, 6.231], [9.632, 0.901, 9.677], [7.516, 4.09, 8.644], [9.646, 7.718, 12.088], [2.828, 7.73, 5.418], [3.059, 2.506, 7.246], [2.815, 0.906, 7.476], [7.087, 1.404, 9.18], [1.347, 1.784, 17.9], [3.824, -0.483, 17.465], [2.661, 4.878, 19.823], [4.748, 5.959, 9.436], [0.778, 4.98, 23.337], [6.328, 7.562, 15.815], [2.437, 8.542, 18.281], [0.804, 0.688, 19.549], [2.529, 7.644, 22.232], [7.777, 4.981, 23.337], [2.176, 7.943, 16.064], [0.742, 0.189, 15.069], [7.778, 6.233, 21.753], [5.996, 7.355, 20.112], [9.527, 7.644, 22.235], [2.594, -0.465, 19.743], [7.775, 3.509, 21.949], [6.024, 2.393, 22.239], [0.776, 8.759, 21.949], [9.526, 3.833, 23.764], [7.778, -0.272, 23.343], [7.775, 0.982, 21.761], [0.723, 9.666, 18.061], [0.777, -0.273, 23.343], [6.032, 9.081, 23.764], [2.527, 3.831, 23.767], [5.991, 3.326, 18.469], [4.294, 2.13, 18.32], [7.78, 8.762, 21.946], [5.966, -0.36, 19.413], [2.591, 3.393, 18.437], [9.488, -0.434, 19.831], [6.022, 1.025, 23.715], [4.195, 7.423, 18.079], [2.525, 6.273, 23.705], [0.741, 5.843, 19.75], [6.027, 6.276, 23.707], [4.276, 4.98, 23.335], [7.65, 6.006, 19.7], [4.274, 3.507, 21.947], [9.525, 9.079, 23.767], [9.528, 1.023, 23.715], [7.803, 0.644, 19.634], [3.206, 3.603, 13.986], [4.345, 3.748, 15.722], [2.524, 1.021, 23.718], [9.548, 8.535, 18.283], [6.024, 3.835, 23.761], [4.238, 0.723, 19.699], [9.643, 2.119, 19.881], [9.552, 7.379, 20.029], [2.525, 2.39, 22.242], [0.777, 6.232, 21.752], [4.277, 6.233, 21.752], [2.529, 9.078, 23.762], [2.316, 4.011, 16.392], [9.529, 6.274, 23.709], [2.475, 2.099, 20.144], [0.896, 7.07, 18.164], [0.777, 0.98, 21.76], [6.052, 2.082, 20.159], [5.52, 5.086, 14.772], [9.525, 2.392, 22.241], [4.313, 6.111, 19.628], [4.274, 0.981, 21.76], [6.03, 7.644, 22.233], [9.372, 4.875, 19.855], [4.279, -0.272, 23.342], [4.282, 8.76, 21.948], [9.639, 4.788, 16.398], [9.371, 3.499, 18.239], [0.777, 3.507, 21.95], [7.707, 7.31, 18.142], [7.954, 6.151, 16.122], [0.937, 5.975, 16.124], [9.556, 2.199, 16.583], [9.569, 7.529, 16.442], [4.409, 4.569, 17.747], [4.049, 4.617, 10.196], [8.729, 1.299, 14.081], [5.795, 0.017, 15.98], [3.65, 1.753, 15.812], [7.619, 4.65, 18.014], [5.788, 6.718, 13.421], [4.006, 5.226, 12.054], [0.739, 4.33, 18.371], [1.51, 8.663, 12.71], [5.991, 8.707, 17.64], [2.62, 8.345, 14.212], [7.732, 1.254, 16.032], [2.528, 7.398, 20.08], [7.662, 2.078, 18.226], [6.134, 2.886, 16.317], [7.919, 9.43, 10.083], [1.141, 1.877, 15.597], [5.932, 4.823, 19.876], [2.641, 6.206, 14.107]]}, "run_times": ["melt and quench of 2 cells with the learned potential PET-MAD, 64 runs (169 atoms): 2,095 to 5,695 s each on 4 vCPUs (AMD EPYC, Intel Xeon).", "r²SCAN relaxation, 127 runs (169 atoms): 546 to 6,864 s each on 16 vCPUs (AMD EPYC, Intel Xeon).", "HSE06 single point, 4 runs (169 atoms): 672 to 1,962 s each on 16 vCPUs (AMD EPYC, Intel Xeon).", "r²SCAN relaxation, with no result as it passed its time limit: 21,604 s on 16 vCPUs (Intel Xeon)."]}